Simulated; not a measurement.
{"formula": "YCo4Ga", "space_group": "F-43m", "property": "relaxed structure and formation energy", "method": {"name": "r²SCAN", "program": "dft", "known_error": "On magnetic metals in our tests, it missed measured formation enthalpies by 0.08 eV per atom and volumes by 2% on average. Its competing phases and elements may have used any of our builds. Put on one zero, their energies agreed within 0.13 meV per atom in nine of ten, but about one magnetic run in fifty ended in another state."}, "notes": ["A learned potential took the relaxation's first steps, and DFT finished it. No distortion of lower symmetry was looked for, except any that an order of spins or orbitals brings, so the crystal may be unstable against one.", "The hull is built from a list of measured and predicted phases of these elements, in the same method. Most of those were relaxed by a learned potential and then loosely by DFT, which in a few left the potential's cell as it was.", "In our tests the cohesive energies of 22 transition metals missed by 0.4 eV per atom on average, and a compound carries its elements' errors in proportion.", "The states at the Fermi level are averaged over about 0.1 eV.", "The formation energy is relative to hcp Y (ferromagnetic in r²SCAN, unlike the real metal; the moments lower that metal by about 40 meV per Y atom), ferromagnetic fcc Co (lower in r²SCAN than its usual form) and α-Ga.", "r²SCAN puts the magnetic metals Cr, Fe and Co too low in energy beside many of their compounds, so one that has been made can seem unstable, most of all where that element is among its competing phases. In our tests, the formation energies of CoSb, Co₂P, Zr₂Co, HfCo₂, FeGe, FeSi and Cr₃Si lay about 0.1 to 0.2 eV per atom above measured ones, but those of Pt's alloys with Cr or Fe (CrPt₃, FePt, FePt₃ and Fe₃Pt) lay about as far below.", "r²SCAN can give a metal moments that are too large, or that the real one lacks, and can choose the wrong order."], "caution": "Some of these results are doubtful; see the notes after them.", "structure": {"cell": {"a": 6.954}, "sites": [["Y", "4a", 0, 0, 0], ["Co", "16e", 0.625, 0.625, 0.625], ["Ga", "4c", 0.25, 0.25, 0.25]], "relaxed_in": "r²SCAN", "before_relaxation": {"source": "a calculated one from the Alexandria database", "space_group": "F-43m", "cell": {"a": 6.931}, "sites": [["Y", "4a", 0, 0, 0], ["Co", "16e", 0.6238, 0.6238, 0.6238], ["Ga", "4c", 0.25, 0.25, 0.25]]}}, "values": {"formation_energy_eV_per_atom": -0.102, "energy_above_hull_meV_per_atom": 153, "cohesive_energy_eV_per_atom": 4.41, "band_gap_eV": 0.0, "states_at_fermi_level_per_eV_per_atom": 1.15, "unenhanced_sommerfeld_coefficient_mJ_per_K2_per_mol_of_atoms": 2.7, "density_g_per_cm3": 7.79, "volume_Å3_per_atom": 14.01, "magnetic_order": "ferromagnetic", "kind_of_order_is_decided_in_this_method": true, "net_moment_μB_per_formula_unit": 6.38, "dimensions_of_bonding": 3, "is_polar": false, "nearest_neighbours_Å": {"Co–Co": 2.46, "Co–Ga": 2.88, "Y–Co": 2.88}, "neighbours": {"Y": "12 Co at 2.88 Å and 4 Ga at 3.01 Å", "Co": "6 Co at 2.46 Å, 3 Y at 2.88 Å and 3 Ga at 2.88 Å [icosahedron]", "Ga": "12 Co at 2.88 Å and 4 Y at 3.01 Å"}, "lowest_mixture_of_other_formulas": [{"formula": "Co", "share_of_atoms": 0.667}, {"formula": "YGa", "space_group": "Cmcm", "share_of_atoms": 0.333, "formation_energy_eV_per_atom": -0.764, "structure_is_from": "the Materials Project"}], "energy_above_that_mixture_meV_per_atom": 153}, "measured": ["Measured on YCo4Ga (alloy, P6/mmm): saturation moment per atom 0.7167 μB (4 K, magnetisation to 9 T)."], "notes_on_the_results": {"notes": ["Another structure of this formula, one built by analogy with a form of TbCo₄Ga, in space group P6/mmm, lies 129 meV per atom below the crystal. That structure has a formation energy of −0.231 eV per atom and 14.4 Å³ per atom, and is listed with 18 atoms in its primitive cell. On its own mesh of k-points, that structure's gap is zero in r²SCAN."]}, "run_times": {"relaxation_and_ground_state": ["The learned potential PET-OMat, first guess at the structure, which DFT may not use (6 atoms): 11 s on 4 vCPUs (Intel Xeon).", "r²SCAN single point, 10 runs: from 9 s (6 atoms, 8×8×8 k-mesh, light settings) to 1.7 min (12 atoms, 256 k-points, spin-polarised, light settings) on 4 vCPUs (Intel Xeon), summing to 6.7 min.", "r²SCAN single point, 3 runs (12 atoms, spin-polarised): from 23 s (512 k-points) to 29 s (256 k-points, light settings) on 16 vCPUs (Intel Xeon), summing to 80 s.", "r²SCAN relaxation (6 atoms, 8×8×8 k-mesh, spin-polarised, 7 steps): 34 s on 4 vCPUs (Intel Xeon).", "r²SCAN relaxation, 4 runs (12 atoms, spin-polarised): from 23 s (256 k-points, 6 steps) to 2.4 min (256 k-points, 7 steps) on 16 vCPUs, summing to 4.0 min.", "r²SCAN single point with band energies (6 atoms, 1,024 k-points, bands at 108 k-points, spin-polarised): 54 s on 4 vCPUs (Intel Xeon).", "Together these used 2.0 vCPU-hours."]}}